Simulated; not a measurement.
{"formula": "MoNi5Rh6", "space_group": "Cmmm", "property": "magnetocrystalline anisotropy and orbital moments", "method": {"name": "r²SCAN with spin–orbit coupling, in the projected form, by second variation, summed by tetrahedra, without the spins' canting", "program": "dft", "known_error": "On 20 ferromagnetic metals in our tests, given their measured structures and orders, it had the measured easy direction for 16 and the anisotropy constant within a factor of two for 10, but another order can reverse its sign. r²SCAN has no unique form for spins that can tilt. On 60 random magnets with small cells, in the DFT code but with smearing, older PAW data and coarser k-meshes, the spin–orbit part in its multicollinear form, which we trust less, differed from the projected form's by a median of 21%, and had the other sign for 6."}, "notes": ["The anisotropy field is 2K/M, the magnetic hardness is √(K/μ₀M²), and the bound on the energy product is for a coercivity as large as that field.", "The anisotropy is for 0 K, and includes the dipolar energy. We haven't tested the orbital moments against measurements.", "An element's sites are numbered as they come in the structure.", "The remaining notes are on the crystal's structure and ground state.", "r²SCAN can give a metal moments that are too large, or that the real one lacks, and can choose the wrong order."], "values": {"anisotropy_constant_MJ_per_m3": 0.65, "anisotropy_energy_meV_per_magnetic_atom": 0.068, "easy_axis": "c", "hard_axis": "b", "direction_is_clear_of_the_k_point_error": true, "anisotropy_field_T": 3.3, "magnetic_hardness_parameter": 1.83, "bound_on_the_energy_product_kJ_per_m3": 48, "spin_magnetisation_T": 0.49, "orbital_moments_μB": {"spins along c": {"Mo": -0.004, "Ni1": 0.08, "Ni2": 0.033, "Ni3": 0.071, "Rh1": 0.032, "Rh2": 0.036}, "spins along a": {"Mo": -0.006, "Ni1": 0.064, "Ni2": 0.033, "Ni3": 0.058, "Rh1": 0.034, "Rh2": 0.039}}}, "structure": {"cell": {"a": 3.76, "b": 11.244, "c": 7.209}, "sites": [["Mo", "2a", 0, 0, 0], ["Ni", "2d", 0, 0, 0.5], ["Ni", "4i", 0, 0.3333, 0], ["Ni", "4j", 0, 0.3369, 0.5], ["Rh", "4l", 0, 0.5, 0.2508], ["Rh", "8n", 0, 0.1687, 0.251]], "relaxed_in": "r²SCAN", "starting_structure": "a calculated one from the Alexandria database"}, "ground_state": {"method": "r²SCAN", "program": "dft", "energy_above_hull_meV_per_atom": 55, "magnetic_order": "ferromagnetic"}, "notes_on_the_results": {"notes": ["Spin–orbit coupling is added to the collinear state by second variation. In r²SCAN the spin moments within atomic spheres are Mo −0.28, Ni1 0.99, Ni2 0.67, Ni3 0.93, Rh1 0.47, Rh2 0.53 μB. The magnetic atoms are taken to be those of Ni1, Ni2, Ni3 and Rh2.", "The easiest direction is c. Spins along a cost 0.068 meV per magnetic atom more, and along b, the hardest, 0.092. The barrier between the first two is K = 0.65 MJ/m³, to within about 0.03 from the k-points and how they are summed.", "In meV per magnetic atom, the energy along a less that along c is made of +0.075 from spin–orbit coupling in second variation with smearing, −0.006 from removing the smearing and −0.001 from the dipolar fields between the atoms (without a sample's shape). Half the change in each element's spin–orbit energy is Mo −0.001, Ni −0.024, Rh +0.097. That splits what two elements cause together equally between them, and would add up to the first part if second order were exact.", "Orbital moments are means over a site's atoms, projected on orthogonalised (Löwdin) atomic orbitals, in second variation, and positive where parallel to the atom's spin.", "The dipolar part is summed over the spin density of the run without spin–orbit coupling. It leaves out each atom's field on itself, taking an atom to be all the points that lie nearest to it.", "In its projected form, r²SCAN sees the spin density only along the direction that is being tested, so a tilt of the spins away from that direction has no exchange field. Symmetry lets the spins cant when they lie along some of these directions. The projected form leaves out the energy of that canting, which can exceed the whole anisotropy, and reverse its sign.", "The finest k-mesh has 8,100 points. The directions' energies are summed on it by tetrahedra, which have no smearing but converge more slowly with the k-mesh. The density, the spin and orbital moments and the elements' shares have a Gaussian smearing of 0.1 eV. The PAW data and the cutoff, of 528 eV, are the defaults of the DFT code."]}, "run_times": {"this_property": ["r²SCAN single point (12 atoms, 300 k-points, spin-polarised): 31 s on 8 vCPUs (Intel Xeon).", "NumPy and SciPy, dipolar sum over the spin density: 8 s on 8 vCPUs (Intel Xeon).", "r²SCAN single point with force-theorem magnetic anisotropy, continued from the converged state, 2 runs (12 atoms, 300 k-points, spin-polarised): 6.7 min (2,400-point k-mesh for the non-self-consistent bands) and 14 min (8,100-point k-mesh for the non-self-consistent bands) on 8 vCPUs (Intel Xeon).", "Together these used 2.9 vCPU-hours."]}}